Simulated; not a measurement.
{"series": "Core levels after a step on Ru(0001), with a quarter layer of O in hcp hollows (2×2): M(NMe₂)₄ dissociates at its bond to NMe₂", "what_changes": "the central atom M", "about": "These values are gathered from the members' own records, and the series may have further members that aren't given here. A pair of members is compared in the methods that have both. The methods disagree on it if two put it in opposite orders, each by more than any stated margin, and it's otherwise too close to tell if one is within that margin. Signs are counted likewise. A percentage is null where the mean size is within the margin. Agreement between methods doesn't show that they're right.", "quantities": [{"quantity": "N 1s binding energy from the Fermi level, in eV", "methods_and_checks": ["Plane-wave PAW DFT in VASP 6.6.1, as the difference of total energies with and without a core hole, corrected on a surface for the hole's periodic images. Each functional takes the same structure, which r²SCAN+rVV10 in our DFT code relaxed, mostly from a learned potential's proposal. Each element's binding energies are tied to one measured line, so the functionals' agreement on their size shows little, and it's their changes between members that test them. The runs have a frozen core, and on our test molecules r²SCAN's 2p shifts of Al, Si, P and S were on average 6 to 7% larger than all-electron PySCF's, by up to 0.6 eV, and some metals' were off by as large a share or more. A small shift whose initial- and final-state parts nearly cancel can be off by a larger one. A member with unlike atoms of an element gives the sort that its note names. Unless the quantity names an element, that atom can be of another element from one member to the next, as the one that binds comes first. Outside metals each face has its own zero, its vacuum level, so a change of binding energy between faces includes that of their potentials, and spectra wouldn't show it as it stands. Members can differ in their site and coverage, and their own records have the known errors."], "members": [{"member": "Hf", "note": "1s of N in C2H6N, bonded to 2 C, and to 2 Ru of the surface; its sort is unchecked against measurements", "r²SCAN": 398.55, "RPBE": 398.63, "PBEsol": 398.82}, {"member": "Ti", "note": "1s of N in C2H6N, bonded to 2 C, and to 2 Ru of the surface; its own record has a doubt; its sort is unchecked against measurements", "r²SCAN": 398.64, "RPBE": 398.7, "PBEsol": 398.87}], "agreement": {"margin": 0.1, "all methods": {"on_each_member's_sign": {"agree": 2, "disagree": 0}, "on_each_pair's_order": {"agree": 0, "disagree": 0, "too_close_to_tell": 1}}, "RPBE against r²SCAN": {"on_each_member's_sign": {"agree": 2, "disagree": 0}, "on_each_pair's_order": {"agree": 0, "disagree": 0, "too_close_to_tell": 1}, "mean_difference": 0.07, "mean_absolute_difference_as_percent_of_the_mean_size": 0.0, "mean_absolute_difference_in_changes_between_members_as_percent_of_their_mean_size": null}, "PBEsol against r²SCAN": {"on_each_member's_sign": {"agree": 2, "disagree": 0}, "on_each_pair's_order": {"agree": 0, "disagree": 0, "too_close_to_tell": 1}, "mean_difference": 0.25, "mean_absolute_difference_as_percent_of_the_mean_size": 0.1, "mean_absolute_difference_in_changes_between_members_as_percent_of_their_mean_size": null}}}, {"quantity": "C 1s binding energy from the Fermi level, in eV", "methods_and_checks": ["Plane-wave PAW DFT in VASP 6.6.1, as the difference of total energies with and without a core hole, corrected on a surface for the hole's periodic images. Each functional takes the same structure, which r²SCAN+rVV10 in our DFT code relaxed, mostly from a learned potential's proposal. Each element's binding energies are tied to one measured line, so the functionals' agreement on their size shows little, and it's their changes between members that test them. The runs have a frozen core, and on our test molecules r²SCAN's 2p shifts of Al, Si, P and S were on average 6 to 7% larger than all-electron PySCF's, by up to 0.6 eV, and some metals' were off by as large a share or more. A small shift whose initial- and final-state parts nearly cancel can be off by a larger one. A member with unlike atoms of an element gives the sort that its note names. Unless the quantity names an element, that atom can be of another element from one member to the next, as the one that binds comes first. Outside metals each face has its own zero, its vacuum level, so a change of binding energy between faces includes that of their potentials, and spectra wouldn't show it as it stands. Members can differ in their site and coverage, and their own records have the known errors."], "members": [{"member": "Hf", "note": "1s of C in C2H6N, bonded to 3 H and N; the mean of 1 at 285.24 and 1 at 285.32 in r²SCAN; its sort is unchecked against measurements", "r²SCAN": 285.28, "RPBE": 285.27, "PBEsol": 285.24}, {"member": "Ti", "note": "1s of C in C2H6N, bonded to 3 H and N; the mean of 1 at 285.29 and 1 at 285.51 in r²SCAN; its own record has a doubt; its sort is unchecked against measurements", "r²SCAN": 285.4, "RPBE": 285.37, "PBEsol": 285.33}], "agreement": {"margin": 0.1, "all methods": {"on_each_member's_sign": {"agree": 2, "disagree": 0}, "on_each_pair's_order": {"agree": 0, "disagree": 0, "too_close_to_tell": 1}}, "RPBE against r²SCAN": {"on_each_member's_sign": {"agree": 2, "disagree": 0}, "on_each_pair's_order": {"agree": 0, "disagree": 0, "too_close_to_tell": 1}, "mean_difference": -0.02, "mean_absolute_difference_as_percent_of_the_mean_size": 0.0, "mean_absolute_difference_in_changes_between_members_as_percent_of_their_mean_size": 16.7}, "PBEsol against r²SCAN": {"on_each_member's_sign": {"agree": 2, "disagree": 0}, "on_each_pair's_order": {"agree": 0, "disagree": 0, "too_close_to_tell": 1}, "mean_difference": -0.055, "mean_absolute_difference_as_percent_of_the_mean_size": 0.0, "mean_absolute_difference_in_changes_between_members_as_percent_of_their_mean_size": 25.0}}}, {"quantity": "shift from the substrate's own line, of a surface atom that the species has changed, in eV", "methods_and_checks": ["Plane-wave PAW DFT in VASP 6.6.1, as the difference of total energies with and without a core hole, corrected on a surface for the hole's periodic images. Each functional takes the same structure, which r²SCAN+rVV10 in our DFT code relaxed, mostly from a learned potential's proposal. Each element's binding energies are tied to one measured line, so the functionals' agreement on their size shows little, and it's their changes between members that test them. The runs have a frozen core, and on our test molecules r²SCAN's 2p shifts of Al, Si, P and S were on average 6 to 7% larger than all-electron PySCF's, by up to 0.6 eV, and some metals' were off by as large a share or more. A small shift whose initial- and final-state parts nearly cancel can be off by a larger one. A member with unlike atoms of an element gives the sort that its note names. Unless the quantity names an element, that atom can be of another element from one member to the next, as the one that binds comes first. Outside metals each face has its own zero, its vacuum level, so a change of binding energy between faces includes that of their potentials, and spectra wouldn't show it as it stands. Members can differ in their site and coverage, and their own records have the known errors."], "members": [{"member": "Hf", "note": "3d5/2 of surface Ru bonded to O and 9 Ru, and to N of the species; its sort is unchecked against measurements", "r²SCAN": 0.24, "RPBE": 0.21, "PBEsol": 0.23}, {"member": "Ti", "note": "3d5/2 of surface Ru bonded to 9 Ru, and to N of the species; its own record has a doubt; its sort is unchecked against measurements", "r²SCAN": 0.01, "RPBE": 0.0, "PBEsol": 0.01}], "agreement": {"margin": 0.1, "all methods": {"on_each_member's_sign": {"agree": 1, "disagree": 0, "too_close_to_tell": 1}, "on_each_pair's_order": {"agree": 1, "disagree": 0}}, "RPBE against r²SCAN": {"on_each_member's_sign": {"agree": 1, "disagree": 0, "too_close_to_tell": 1}, "on_each_pair's_order": {"agree": 1, "disagree": 0}, "mean_difference": -0.02, "mean_absolute_difference_as_percent_of_the_mean_size": 16.0, "mean_absolute_difference_in_changes_between_members_as_percent_of_their_mean_size": 8.7}, "PBEsol against r²SCAN": {"on_each_member's_sign": {"agree": 1, "disagree": 0, "too_close_to_tell": 1}, "on_each_pair's_order": {"agree": 1, "disagree": 0}, "mean_difference": -0.005, "mean_absolute_difference_as_percent_of_the_mean_size": 4.0, "mean_absolute_difference_in_changes_between_members_as_percent_of_their_mean_size": 4.3}}}]}